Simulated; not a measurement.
{"molecule": "WF2Cl4", "what": "The cross section and rate for the ionisation of tetrachlorodifluorotungsten by electrons, with its polarisability, in the gas", "formula": "Cl4F2W", "about": "Each species is calculated as one molecule in vacuum, in its lowest form found. Molecules are chosen to fill series, and some have never been made.", "series": ["The ions of WCl4X2, in the gas", "The ions of WFₙCl4, in the gas", "The ions of WF₆₋ₙClₙ, in the gas", "The ions of WF2Clₙ, in the gas"], "method": {"structure": "The lowest form found of the neutral, a singlet, from starts that the learned potential OrbMol-v2 proposed. It was relaxed in ωB97X-D3(BJ), in PySCF.", "cross_section": "The binary-encounter-Bethe (BEB) model of Kim and Rudd (Phys. Rev. A 50, 3954), a formula with no fitted constant, on the binding and kinetic energies of Hartree–Fock orbitals from PySCF 2.15.1. Those are in def2-TZVP. The level with the largest share (74%) of the orbital that ωB97X-D3(BJ)'s ion lacks is moved to ωB97M-V's vertical ionisation energy, as is any that lies above that, and the others keep Hartree–Fock's energies, which are often too deep. The rates depend strongly on those levels, so they're rougher than the peak. It's the total over all the ions that a collision gives, but leaves out excitation followed by autoionisation. Orbitals of like energies are listed together. Atoms beyond Ne have that basis uncontracted, and SBKJC core potentials, after Huo and Kim (Chem. Phys. Lett. 319, 576). Ionisation from those cores is left out.", "on_G₀W₀'s_levels": "The same sum, on ωB97X-D3(BJ)'s orbitals in that basis, with their binding energies from PySCF's G₀W₀ (density-fitted, by analytic continuation), and with no level moved. Each estimates a band of the photoelectron spectrum, without spin–orbit coupling, though beyond about 20 eV a real band often breaks up into satellites. Levels that DFT puts deeper than 40 eV only keep DFT's energies, and are marked so. A level's make-up is Löwdin's, in the free atoms' orbitals.", "dipole_and_polarisability": "ωB97M-V without its VV10 term, in PySCF, with all electrons in x2c-TZVPPall and diffuse functions. The polarisability is the electronic part alone, from the dipole in small static fields."}, "checks_against_measurements": ["On 1 measured peak cross section of a transition metal's compound, BEB on Hartree–Fock's levels is off by 0.30 Å² (2.0%), but that is too few to judge. BEB on G₀W₀'s levels is off by 9.7%.", "The rates, and the cross sections away from the peak, aren't checked.", "On 23 measured first photoelectron bands of transition metals' compounds (mostly closed shells), G₀W₀ is off by a mean of 0.25 eV (2.6%) and at most 0.7 eV, which passes the limit of 5% that was set beforehand. Their deeper levels aren't checked.", "On 16 measured polarisabilities (of hydrides, halides, three metallocenes and OsO4), ωB97M-V is off by a mean of 0.31 Å³ (3.6%), which passes the limit of 6% that was set beforehand, as do its trends. It had no case like this one, so this counts as unchecked."], "vertical_ionisation_energy_eV": {"ωB97M-V": 11.51, "PBE0-D3(BJ)": 11.07, "r²SCAN-D4": 10.79, "B2GP-PLYP-D3(BJ)": 11.4, "CCSD(T)": 11.34}, "Hartree–Fock_orbitals_[binding_eV,kinetic_eV,electrons]": [[12.4, 26.4, 2, "moved to the ionisation energy"], [13.2, 25.2, 6], [13.8, 33.2, 4], [14.1, 23.6, 2], [14.7, 27.7, 4], [16.4, 22.3, 2], [17.5, 24.9, 2], [17.6, 30.1, 2], [18.9, 83.3, 6], [20.1, 70.5, 4], [21.9, 78.4, 2], [30.4, 16.2, 6], [31.3, 14.5, 2], [43.3, 109.2, 2], [44.6, 103.4, 2], [61.1, 50.8, 6], [101.8, 37.2, 2], [716.8, 1013.4, 4]], "BEB_cross_section_Å²": {"12 eV": 0.0496, "15 eV": 0.994, "20 eV": 4.32, "30 eV": 9.82, "50 eV": 14.8, "70 eV": 16.2, "100 eV": 16.2, "200 eV": 13.3, "500 eV": 8.03, "1000 eV": 4.93}, "its_peak": {"eV": 83, "Å²": 16.3}, "BEB_rate_coefficient_for_Maxwellian_electrons_m³_per_s": {"kT = 2 eV": {"value": 1.4e-16, "with_the_methods'_highest_and_lowest_ionisation_energies": [1.4e-16, 1.7e-16]}, "kT = 3 eV": {"value": 1.7e-15, "with_the_methods'_highest_and_lowest_ionisation_energies": [1.7e-15, 1.9e-15]}, "kT = 5 eV": {"value": 1.5e-14, "with_the_methods'_highest_and_lowest_ionisation_energies": [1.5e-14, 1.6e-14]}, "kT = 10 eV": {"value": 9.4e-14, "with_the_methods'_highest_and_lowest_ionisation_energies": [9.4e-14, 9.7e-14]}}, "on_G₀W₀'s_levels": {"G₀W₀_levels_[binding_eV,kinetic_eV,electrons,make-up]": [[11.4, 26.8, 2, "100% Cl 3p"], [12.1, 25.4, 6, "99% Cl 3p"], [12.5, 39.4, 4, "77% Cl 3p"], [12.8, 24.5, 2, "97% Cl 3p"], [13.4, 31.0, 4, "90% Cl 3p"], [14.8, 23.7, 2, "63% Cl 3p, 36% W 5d"], [15.6, 30.0, 4, "63% Cl 3p"], [15.9, 76.9, 4, "88% F 2p"], [16.0, 90.1, 2, "95% F 2p"], [17.1, 64.6, 4, "66% F 2p, 26% W 5d"], [18.6, 79.4, 2, "77% F 2p"], [25.5, 16.3, 6, "93% Cl 3s"], [26.1, 14.7, 2, "78% Cl 3s"], [36.6, 111.1, 2, "97% F 2s"], [37.4, 104.1, 2, "83% F 2s"], [54.5, 50.5, 6, "97% W 5p", "DFT's"], [90.5, 37.6, 2, "98% W 5s", "DFT's"], [675.1, 1012.9, 4, "100% F 1s", "DFT's"]], "BEB_cross_section_Å²": {"12 eV": 0.062, "15 eV": 1.96, "20 eV": 6.41, "30 eV": 12.8, "50 eV": 18.3, "70 eV": 19.6, "100 eV": 19.3, "200 eV": 15.6, "500 eV": 9.31, "1000 eV": 5.68}, "its_peak": {"eV": 78, "Å²": 19.7}, "BEB_rate_coefficient_for_Maxwellian_electrons_m³_per_s": {"kT = 2 eV": 2.6e-16, "kT = 3 eV": 2.7e-15, "kT = 5 eV": 2.2e-14, "kT = 10 eV": 1.3e-13}, "agreement": "Its first level, at 11.40 eV, is 1% below ωB97M-V's vertical ionisation energy. Its peak is 20% above that on Hartree–Fock's levels, and its rate at kT = 3 eV is 61% above theirs."}, "in_ωB97M-V": {"dipole_moment_D": 0.0, "mean_polarisability_Å³": 16.7}, "atoms_in_ωB97X-D3(BJ)_Å": "W 0.000 0.000 0.000; F -0.528 -0.127 1.757; F 0.528 0.127 -1.756; Cl 0.379 -2.241 -0.050; Cl 2.145 0.351 0.666; Cl -2.143 -0.350 -0.671; Cl -0.378 2.241 0.046", "run_times": ["ωB97X-D3(BJ) relaxations of a neutral species, with its vibrations, and its single points in four functionals and with spin–orbit coupling, and its ions at that structure, its Hartree–Fock orbitals and its dipole in small fields, in PySCF (7 atoms): 1,245 s on 8 vCPUs (AMD EPYC).", "ωB97X-D3(BJ) single points of a neutral and its cation, with the neutral's Hartree–Fock orbitals and G0W0 levels, in PySCF (7 atoms): 122 s on 8 vCPUs (AMD EPYC)."]}